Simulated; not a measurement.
{"formula": "YPt4Au8", "space_group": "I4/mmm", "property": "relaxed structure and formation energy", "method": {"name": "r²SCAN", "program": "dft", "known_error": "On alloys and other crystals with few anions or none in our tests, it missed measured formation enthalpies by 0.05 eV per atom and volumes by 1.5% on average. Its competing phases and elements may have used any of our builds. Put on one zero, their energies agreed within 0.13 meV per atom in nine of ten, but about one magnetic run in fifty ended in another state."}, "notes": ["A learned potential took the relaxation's first steps, and DFT finished it. No distortion of lower symmetry was looked for, except any that an order of spins or orbitals brings, so the crystal may be unstable against one.", "The values with spin–orbit coupling rest on a further run, with no atom moved. All the others leave it out.", "The hull is built from a list of measured and predicted phases of these elements, in the same method. Most of those were relaxed by a learned potential and then loosely by DFT, which in a few left the potential's cell as it was.", "In our tests the cohesive energies of 22 transition metals missed by 0.4 eV per atom on average, and a compound carries its elements' errors in proportion.", "The states at the Fermi level are averaged over about 0.1 eV.", "A label such as Au1 counts that element's sites, in the structure's order.", "The formation energy is relative to hcp Y (ferromagnetic in r²SCAN, unlike the real metal; the moments lower that metal by about 40 meV per Y atom), fcc Pt and fcc Au.", "Our list of phases has no other structure of this formula, so none was compared."], "values": {"formation_energy_eV_per_atom": -0.248, "energy_above_hull_meV_per_atom": 112, "cohesive_energy_eV_per_atom": 4.42, "band_gap_eV": 0.0, "states_at_fermi_level_per_eV_per_atom": 0.37, "unenhanced_sommerfeld_coefficient_mJ_per_K2_per_mol_of_atoms": 0.88, "density_g_per_cm3": 16.96, "volume_Å3_per_atom": 18.41, "magnetic_order": "none", "formation_energy_with_spin_orbit_eV_per_atom": -0.244, "band_gap_with_spin_orbit_eV": 0.0, "states_at_fermi_level_with_spin_orbit_per_eV_per_atom": 0.4, "dimensions_of_bonding": 3, "is_polar": false, "nearest_neighbours_Å": {"Pt–Au": 2.71, "Y–Au": 2.99}, "neighbours": {"Y": "12 Au (4 at 2.99 and 8 at 3.48 Å) and 8 Pt at 3.54 Å", "Pt": "8 Au (4 at 2.71 and 4 at 2.79 Å), 2 Pt at 2.84 Å and 2 Y at 3.54 Å [distorted icosahedron]", "Au1": "4 Pt at 2.79 Å, 1 Y at 2.99 Å and 5 Au (2 at 3.01, 2 at 3.04 and 1 at 3.19 Å)", "Au2": "4 Pt at 2.71 Å, 6 Au (2 at 2.84, 2 at 3.01 and 2 at 3.04 Å) and 2 Y at 3.48 Å [distorted icosahedron]"}, "lowest_mixture_of_other_formulas": [{"formula": "Au", "share_of_atoms": 0.538}, {"formula": "YPt4Au", "space_group": "F-43m", "share_of_atoms": 0.462, "formation_energy_eV_per_atom": -0.78, "structure_is_from": "Alexandria"}], "energy_above_that_mixture_meV_per_atom": 112}, "structure": {"cell": {"a": 9.176, "c": 5.686}, "sites": [["Y", "2a", 0, 0, 0], ["Pt", "8f", 0.25, 0.25, 0.25], ["Au", "8i", 0.3259, 0, 0], ["Au", "8j", 0.2813, 0.5, 0]], "relaxed_in": "r²SCAN", "before_relaxation": {"source": "a guess, made by putting other elements into a known structure and scaling its cell", "space_group": "I4/mmm", "cell": {"a": 9.271, "c": 5.62}, "sites": [["Y", "2a", 0, 0, 0], ["Pt", "8f", 0.25, 0.25, 0.25], ["Au", "8i", 0.34, 0, 0], ["Au", "8j", 0.282, 0.5, 0]]}}, "notes_on_the_results": {"notes": ["No lower state came from starting with parallel spins."]}, "run_times": {"relaxation_and_ground_state": ["The learned potential PET-MAD, first guess at the structure, which DFT may not use (13 atoms): 14 s on 4 vCPUs (Intel Xeon).", "r²SCAN single point, 5 runs (13 atoms): from 13 s to 32 s (both of those: 160 k-points, spin-polarised, light settings) on 4 vCPUs, summing to 94 s.", "r²SCAN relaxation, 2 runs (13 atoms): 11 s (360 k-points, 5 steps) and 14 s (160 k-points, 6 steps) on 16 vCPUs.", "r²SCAN single point with band energies (13 atoms, 180 k-points, bands at 94 k-points): 7 s on 16 vCPUs (AMD EPYC).", "r²SCAN single point with density of states (13 atoms, 5×5×5 k-mesh, 10×10×10 k-mesh for the density of states): 14 s on 16 vCPUs (Intel Xeon).", "r²SCAN+SOC single point with density of states (13 atoms, 5×5×5 k-mesh, 10×10×10 k-mesh for the density of states): 24 s on 16 vCPUs (AMD EPYC).", "Together these used 26 vCPU-minutes."]}}